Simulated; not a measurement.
{"formula": "HfZrS4", "space_group": "C2/m", "property": "electric field gradients and quadrupole couplings", "method": {"name": "r²SCAN+rVV10", "program": "dft", "known_error": "In our tests on 74 crystals, 83 quadrupole couplings of various elements lay typically 10% from the measured ones, and within 25% four times in five, though small ones can be far off."}, "notes": ["The gradients are for atoms at rest. Vzz is the tensor's principal value of largest size. A coupling is the size of eQVzz/h, for the isotope's tabulated quadrupole moment Q (Stone, IAEA, INDC(NDS)-0833, 2021). A site's number counts its element's sites in the structure's order.", "Spin–orbit coupling is left out, which can move the gradients at and beside Hf. In our tests it moved some heavy elements' by next to nothing, and Bi's in Bi₂Se₃ by over half.", "The remaining notes are on the crystal's structure and ground state.", "The gap in r²SCAN+rVV10 is typically 20 to 30% too narrow, by our tests."], "caution": "Some of these results are doubtful; see the notes after them.", "structure": {"cell": {"a": 12.184, "b": 3.655, "c": 6.333, "beta": 99.98}, "sites": [["Hf", "2a", 0, 0, 0], ["Zr", "2d", 0, 0.5, 0.5], ["S", "4i", 0.1201, 0, 0.3706], ["S", "4i", 0.3804, 0, 0.1241]], "relaxed_in": "r²SCAN+rVV10", "starting_structure": "a calculated one from the Alexandria database"}, "values": {"sites": {"Hf": {"Vzz_1e21_V_per_m2": -1.54, "asymmetry": 0.55, "isotope": "177Hf", "quadrupole_coupling_size_MHz": 125, "highest_NQR_line_MHz": 26.0}, "Zr": {"Vzz_1e21_V_per_m2": -0.52, "asymmetry": 0.03, "isotope": "91Zr", "quadrupole_coupling_size_MHz": 2.21, "highest_NQR_line_MHz": 0.664}, "S1": {"Vzz_1e21_V_per_m2": 0.32, "asymmetry": 0.34, "Vzz_axis": "along c", "isotope": "33S", "quadrupole_coupling_size_MHz": 0.538, "highest_NQR_line_MHz": 0.274}, "S2": {"Vzz_1e21_V_per_m2": -0.53, "asymmetry": 0.85, "Vzz_axis": "at 58° to its shortest bond (to Hf)", "isotope": "33S", "quadrupole_coupling_size_MHz": 0.892, "highest_NQR_line_MHz": 0.497}}}, "ground_state": {"method": "r²SCAN+rVV10", "program": "dft", "energy_above_hull_meV_per_atom": 8, "magnetic_order": "none"}, "notes_on_the_results": {"notes": ["By Löwdin's projections, S1's p orbital along the axis of Vzz holds 1.54 electrons, and the two across it 1.55 each on average; S2's p orbital along the axis of Vzz holds 1.56 electrons, and the two across it 1.53 each on average. These counts move charge from anions to cations, so they compare only between sites with like neighbours, and to about 0.03 electron. In our tests an imbalance of under 0.2 electron followed the gradient poorly.", "Where the asymmetry is near 1, Vzz's sign and axis say little."]}, "run_times": {"this_property": ["r²SCAN+rVV10 single point with electric field gradients (6 atoms, 270 k-points): 14 s on 4 vCPUs (AMD EPYC).", "r²SCAN+rVV10 single point (6 atoms, 270 k-points): 15 s on 4 vCPUs (AMD EPYC).", "Together these used 1.9 vCPU-minutes."]}}